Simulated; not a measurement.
{"formula": "Ca3YRh8", "space_group": "R3m", "property": "relaxed structure and formation energy", "method": {"name": "r²SCAN", "program": "dft", "known_error": "On alloys and other crystals with few anions or none in our tests, it missed measured formation enthalpies by 0.05 eV per atom and volumes by 1.5% on average. Its competing phases and elements may have used any of our builds. Put on one zero, their energies agreed within 0.13 meV per atom in nine of ten, but about one magnetic run in fifty ended in another state."}, "notes": ["A learned potential took the relaxation's first steps, and DFT finished it. No distortion of lower symmetry was looked for, except any that an order of spins or orbitals brings, so the crystal may be unstable against one.", "The hull is built from a list of measured and predicted phases of these elements, in the same method. Most of those were relaxed by a learned potential and then loosely by DFT, which in a few left the potential's cell as it was.", "In our tests the cohesive energies of 22 transition metals missed by 0.4 eV per atom on average, and a compound carries its elements' errors in proportion.", "The states at the Fermi level are averaged over about 0.1 eV.", "A label such as Ca1 counts that element's sites, in the structure's order.", "The formation energy is relative to fcc Ca, hcp Y (ferromagnetic in r²SCAN, unlike the real metal; the moments lower that metal by about 40 meV per Y atom) and fcc Rh.", "Our list of phases has no other structure of this formula, so none was compared."], "values": {"formation_energy_eV_per_atom": -0.537, "energy_above_hull_meV_per_atom": 0, "cohesive_energy_eV_per_atom": 5.03, "band_gap_eV": 0.0, "states_at_fermi_level_per_eV_per_atom": 0.92, "unenhanced_sommerfeld_coefficient_mJ_per_K2_per_mol_of_atoms": 2.16, "density_g_per_cm3": 8.13, "volume_Å3_per_atom": 17.57, "magnetic_order": "none", "dimensions_of_bonding": 3, "is_polar": true, "nearest_neighbours_Å": {"Rh–Rh": 2.64, "Ca–Rh": 3.08, "Y–Rh": 3.09}, "neighbours": {"Ca1": "12 Rh (6 at 3.08, 3 at 3.12 and 3 at 3.13 Å), 1 Ca at 3.21 Å and 3 Y at 3.26 Å", "Ca2": "12 Rh (3 at 3.11 and 9 at 3.12 Å) and 4 Ca (1 at 3.21 and 3 at 3.23 Å)", "Ca3": "12 Rh (3 at 3.09, 3 at 3.10 and 6 at 3.14 Å), 3 Ca at 3.23 Å and 1 Y at 3.28 Å", "Y": "12 Rh (3 at 3.09, 6 at 3.10 and 3 at 3.11 Å) and 4 Ca (3 at 3.26 and 1 at 3.28 Å)", "Rh1": "6 Rh at 2.64 Å, 3 Y at 3.11 Å and 3 Ca at 3.12 Å [icosahedron]", "Rh2": "6 Rh at 2.66 Å and 6 Ca (3 at 3.10 and 3 at 3.11 Å) [icosahedron]", "Rh3": "6 Rh (1 at 2.64, 2 at 2.65 and 3 at 2.66 Å), 2 Y at 3.10 Å and 4 Ca (1 at 3.12, 1 at 3.13 and 2 at 3.14 Å) [icosahedron]", "Rh4": "6 Rh (1 at 2.64, 2 at 2.65 and 3 at 2.66 Å), 5 Ca (2 at 3.08, 1 at 3.09 and 2 at 3.12 Å) and 1 Y at 3.09 Å [icosahedron]"}, "lowest_mixture_of_other_formulas": [{"formula": "CaYRh4", "space_group": "F-43m", "share_of_atoms": 0.5, "formation_energy_eV_per_atom": -0.627, "structure_is_from": "Alexandria"}, {"formula": "CaRh2", "space_group": "P6_3/mmc", "share_of_atoms": 0.5, "formation_energy_eV_per_atom": -0.448, "structure_is_by_analogy": true}], "energy_above_that_mixture_meV_per_atom": 0}, "structure": {"cell": {"a": 5.306, "c": 25.948}, "sites": [["Ca", "3a", 0, 0, 0], ["Ca", "3a", 0, 0, 0.1237], ["Ca", "3a", 0, 0, 0.4966], ["Y", "3a", 0, 0, 0.6231], ["Rh", "3a", 0, 0, 0.3109], ["Rh", "3a", 0, 0, 0.8108], ["Rh", "9b", 0.1662, 0.8338, 0.8948], ["Rh", "9b", 0.1672, 0.8328, 0.3934]], "relaxed_in": "r²SCAN", "before_relaxation": {"source": "a calculated one from the Alexandria database", "space_group": "R3m", "cell": {"a": 5.343, "c": 26.278}, "sites": [["Ca", "3a", 0, 0, 0], ["Ca", "3a", 0, 0, 0.1235], ["Ca", "3a", 0, 0, 0.4965], ["Y", "3a", 0, 0, 0.623], ["Rh", "3a", 0, 0, 0.3107], ["Rh", "3a", 0, 0, 0.8107], ["Rh", "9b", 0.1662, 0.8338, 0.8948], ["Rh", "9b", 0.1673, 0.8327, 0.3932]]}}, "notes_on_the_results": {"notes": ["The relaxed crystal is itself among the listed phases, one from Alexandria.", "No lower state came from starting with parallel or opposed spins."]}, "run_times": {"relaxation_and_ground_state": ["The learned potential PET-MAD, first guess at the structure, which DFT may not use (12 atoms): 11 s on 4 vCPUs (Intel Xeon).", "r²SCAN single point, 20 runs (12 atoms): from 15 s (196 k-points, light settings) to 37 s (196 k-points, spin-polarised, light settings) on 4 vCPUs (AMD EPYC), summing to 10 min.", "r²SCAN single point, 3 runs (12 atoms, 196 k-points, spin-polarised, light settings): 23 to 35 s each on 16 vCPUs (AMD EPYC), summing to 86 s.", "r²SCAN relaxation (12 atoms, 196 k-points, 4 steps): 10 s on 16 vCPUs (Intel Xeon).", "r²SCAN single point with band energies (12 atoms, 256 k-points, bands at 150 k-points): 29 s on 16 vCPUs (AMD EPYC).", "Together these used 76 vCPU-minutes."]}}